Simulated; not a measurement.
{"formula": "RuPt2", "space_group": "I4/mmm", "property": "electric field gradients and quadrupole couplings", "method": {"name": "r²SCAN", "program": "dft", "known_error": "In our tests on 74 crystals, none a known magnet or with a U, 83 quadrupole couplings lay typically 10% from the measured ones, but small ones can be far off, and in four salts with nearly degenerate d orbitals Fe's Mössbauer splittings were mostly 1.6 to 3 times too large."}, "notes": ["Spin–orbit coupling is left out, which can move the gradients at and beside Pt. In our tests it moved some heavy elements' by next to nothing, and Bi's in Bi₂Se₃ by over half.", "The gradients are those of the magnetic state, whose order, uneven filling of the orbitals or slight distortion can give a site a gradient or an asymmetry that the structure's symmetry forbids.", "The remaining notes are on the crystal's structure and ground state.", "The magnetic orders were compared without spin–orbit coupling, which is strong on Ru, and can change which is lowest."], "caution": "Some of these results are doubtful; see the notes after them.", "structure": {"cell": {"a": 2.734, "c": 11.803}, "sites": [["Ru", "2a", 0, 0, 0], ["Pt", "4e", 0, 0, 0.3398]], "relaxed_in": "r²SCAN", "starting_structure": "a calculated one from the Alexandria database"}, "values": {"sites": null}, "ground_state": {"method": "r²SCAN", "program": "dft", "energy_above_hull_meV_per_atom": 28, "magnetic_order": "antiferromagnetic", "kind_of_order_is_decided_in_this_method": false}, "notes_on_the_results": {"notes": ["The gradients are for atoms at rest. Vzz is the tensor's principal value of largest size, in 10²¹ V/m², and η its asymmetry. None is given as a value, since a gradient at Pt didn't settle.", "The gradient at Pt didn't settle, since its Vzz of about +0.03 changes by 0.06 on a coarser mesh of k-points.", "Vzz at other sites: Ru −0.90.", "At another element's site that isn't called unsure, a coarser mesh of k-points may change the gradient by up to a quarter, or by 0.04 × 10²¹ V/m² where it is small.", "The remaining notes are on the crystal's structure and ground state.", "The magnetic order is undecided, since the lowest states are too close to rank with confidence. DFT often gives a metal weak moments that the real one lacks, so this one's may not be real.", "Spin–orbit coupling takes the ground state's largest spin moment from 0.37 to 0.25 μB."]}, "run_times": {"this_property": ["r²SCAN single point with electric field gradients, 2 runs (6 atoms, spin-polarised, 800 eV cutoff): 91 s (2,166 k-points) and 2.6 min (4,410 k-points) on 16 vCPUs (Intel Xeon)."]}}